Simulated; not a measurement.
{"title": "Diffusion of In through IrSi, by Si vacancies", "series": ["Guests in IrSi, on the Si site", "In in silicides, on a non-metal's site"], "method": "Plane-wave PAW DFT in our DFT code, in a neutral periodic cell of the ideal crystal, of fixed size, at 0 K, with no zero-point energy or spin–orbit coupling. The learned potential PET-OMat-S 1.0 proposed starting structures, and gives none of the values. r²SCAN relaxed them with quicker settings: a 2×2×2 k-mesh, a smearing of 0.2 eV, coarser grids, larger cores for a host's late metals, and plane waves that fade out around 390 eV. r²SCAN's energies are single points at those structures, on a 6×6×5 mesh (interpolated from a coarser one) with that cutoff at 570 eV and a search for lower electronic and magnetic states, and are extrapolated from a smearing of 0.1 eV to none. PBEsol, RPBE and optB86b-vdW gave single points on the coarse mesh, with spin only where r²SCAN has moments and with those structures stretched to each one's own lattice, and take r²SCAN's correction for the mesh.", "search": "The potential found 20 forms and tried 81 paths between them. r²SCAN then made 16 relaxations, screened the saddles that could matter by single points, and made 10 climbing-image elastic bands, from bent starts. No saddle's vibrations were calculated. The search allows one vacancy, within 4.9 Å of the guest, and at most one host atom on a wrong site, so it leaves out clusters of vacancies. This is diffusion through the perfect lattice, while in a real film grain boundaries are often much faster.", "definitions": "The migration barrier is the highest saddle of the lowest path found on which the guest can travel without end, over the defect's lowest form. The pair has to travel as a whole, so the vacancy must also get round the guest, or leave it and come back. A binding energy is positive where the two attract. The activation energies are the highest saddle over the lone guest on its site, with and without the cost of making the vacancy, and hold at low temperature while few guests are paired. But where a vacancy costs less than the binding energy, most guests on these sites are paired in equilibrium, so the one with equilibrium vacancies counts from the pair, and equals the migration barrier. Clusters aren't allowed for. A guest that prefers another sort of site has to pay that difference too. A removed host atom goes to a reservoir at either of two limits. Each is where the host meets that pure element (face-centred cubic Ir; diamond-cubic Si) or, if that comes first, where the other element's vacancies cost nothing. Each method has its own limits, which are named as in r²SCAN. These are outer bounds, which ignore antisites, the host's other compounds and any that the guest would form. A relaxation volume is by how much the defect would swell the crystal at a fixed shape (which the bulk modulus also assumes), and directions are on the conventional cell's three axes.", "known_errors": "Against measurements, the main method's activation energies with equilibrium vacancies, taken at a pure element's chemical potential or midway between the two and not at these records' narrower limits, were 51% off on average (2.25 eV, and at worst 101% too high, for Mo in MoSi₂) for 10 cases in TiC, ZrC, NbC, NiAl, MoSi₂, TiSi₂, CoSi₂ and TiN, and 9 were too high. That misses our mark for the values. The other functionals erred alike. The cell's size and the search's limits explain a part. The rest, which wasn't tested, is probably that real samples are off stoichiometry, and diffuse by clusters of defects or along boundaries. So diffusion in a real film may be many decades faster. The barrier wasn't checked apart from the other terms. In tests, a final mesh 1.6 times as dense moved 9 barriers by 0.01 eV on average (0.4% of their size, and 0.03 eV at most), and 21 vacancies' formation energies by 0.03 eV on average (1.4% of their size, and 0.13 eV at most). Cells of twice the size moved 14 barriers by 0.09 eV on average (3.0% of their size, and 0.39 eV at most), and 12 vacancies' formation energies by 0.07 eV on average (2.3% of their size, and 0.29 eV at most). VASP in our DFT code's place moved 7 barriers by 0.01 eV on average (0.3% of their size, and 0.02 eV at most), and 4 vacancies' formation energies by 0.01 eV on average (0.3% of their size, and 0.02 eV at most). The search can miss a lower path or form. Of 53 routes that a test searched again, twice as hard and with other potentials, 4 ended with a saddle or a resting form over 0.1 eV lower, and 2 with one that much higher, by up to 23% of the barrier. Binding energies are less sure in proportion. The denser mesh moved 7 of them by 0.03 eV on average (9% of their size, and 0.06 eV at most), and the larger cells moved 10 by 0.04 eV (10%, and 0.14 eV at most).", "doubts": ["Some of these results are doubtful; see the notes after them."], "host": {"name": "IrSi", "structure": "MnP type", "space_group": "Pnma (62)", "r²SCAN lattice constants, Å": [5.54, 3.259, 6.265], "r²SCAN bulk modulus, GPa": 242, "supercell": "96 sites, at least 11.61 Å from their images", "formation energy, eV per atom": {"r²SCAN": -0.73, "PBEsol": -0.73, "RPBE": -0.66, "optB86b-vdW": -0.65}, "r²SCAN mean Bader charges, e": {"Ir": -1.32, "Si": 1.32}, "r²SCAN chemical potentials, in eV from the pure elements'": {"Ir-rich": {"Ir": 0.0, "Si": -1.46}, "Si-rich": {"Ir": -1.46, "Si": 0.0}}}, "values": {"migration barrier, eV": {"r²SCAN": 1.46, "PBEsol": 1.53, "RPBE": 1.39, "optB86b-vdW": 1.45}, "vacancy's formation energy, eV": {"against pure Si": {"PBEsol": 3.62, "RPBE": 3.24, "optB86b-vdW": 3.47}, "Ir-rich": {"PBEsol": 2.17, "RPBE": 1.91, "optB86b-vdW": 2.17}, "Si-rich": {"PBEsol": 3.62, "RPBE": 3.24, "optB86b-vdW": 3.47}}, "activation energy with equilibrium vacancies, eV": {"Ir-rich": {"PBEsol": 3.36, "RPBE": 2.87, "optB86b-vdW": 3.22}, "Si-rich": {"r²SCAN": 4.56, "PBEsol": 4.81, "RPBE": 4.19, "optB86b-vdW": 4.52}}, "binding energy of the lowest pair, eV": {"r²SCAN": 0.42, "PBEsol": 0.34, "RPBE": 0.43, "optB86b-vdW": 0.4}, "activation energy at a fixed concentration of vacancies, eV": {"r²SCAN": 1.04, "PBEsol": 1.19, "RPBE": 0.96, "optB86b-vdW": 1.05}, "r²SCAN binding energy of a pair 4.81 Å apart, partly with the quicker settings, eV": 0.09, "the path's highest hop that moves the guest": {"in which": "the guest moves 2.35 Å", "its top over the lowest pair, eV": {"r²SCAN": 0.67, "PBEsol": 0.62, "RPBE": 0.58, "optB86b-vdW": 0.62}}, "directions": "That barrier is for travel along [0 1 0] or any equivalent. A vacancy that goes further than 4.9 Å from the guest wasn't tried, and might open more directions at that barrier.", "migration barrier within the (0 0 1) plane or any equivalent (an upper bound), eV": {"r²SCAN": 2.49, "PBEsol": 2.61, "RPBE": 2.23, "optB86b-vdW": 2.33}, "migration barrier in all three dimensions (an upper bound), eV": {"r²SCAN": 2.62, "PBEsol": 2.66, "RPBE": 2.41, "optB86b-vdW": 2.47}}, "rates": {"about": "Each is log₁₀ of a rate in s⁻¹, as ν exp(−E/kT) with that functional's energy. ν is 4.2 THz, the frequency in a sine-shaped well of the limiting hop's r²SCAN height, length and mass. That leaves out the entropy and the number of equivalent hops, which can add two or more decades, and an error of 0.1 eV is 0.75 decades at 400 °C.", "one pair's passages over the highest saddle": {"100 °C": {"r²SCAN": -7.1, "PBEsol": -8.0, "RPBE": -6.1, "optB86b-vdW": -6.9}, "400 °C": {"r²SCAN": 1.7, "PBEsol": 1.2, "RPBE": 2.2, "optB86b-vdW": 1.8}, "800 °C": {"r²SCAN": 5.8, "PBEsol": 5.4, "RPBE": 6.1, "optB86b-vdW": 5.8}}}, "the lowest form, in r²SCAN": {"form": "The guest is on a site of Si, 0.22 Å from its centre. Empty site: Si (2.5 Å from the guest).", "guest's nearest atoms' distances, Å": {"Ir": [2.62, 2.67, 2.68, 2.69, 2.71, 2.85], "Si": [2.72, 3.01, 3.34]}, "guest's Bader charge, e": 0.82, "guest's Bader volume, Å³": 15.2, "guest's moment, μB": 0.0, "relaxation volume, Å³": 4.1, "atoms around the guest (x y z from it, Å)": "Ir -0.89 -1.79 1.69; Ir -0.96 2.02 1.48; Ir -0.86 0.26 -2.53; Ir 1.97 0.20 -1.81; Ir 1.92 -1.66 0.94; Si -1.90 1.75 -0.83; Ir 1.89 1.95 0.87; Si 0.09 -3.01 -0.09; Si -2.50 0.11 2.22; Si 0.16 3.43 -0.08"}, "the highest saddle, in r²SCAN": {"on a hop in which": "an atom of Si moves 3.75 Å", "that atom's nearest atoms' distances, Å": {"Ir": [2.27, 2.32, 2.36, 2.4, 2.79], "Si": [2.4, 2.49]}, "guest's nearest atoms' distances, Å": {"Ir": [2.62, 2.64, 2.65, 2.67, 2.71, 2.8], "Si": [2.78, 3.0, 3.37]}, "guest's Bader charge, e": 0.85, "guest's Bader volume, Å³": 14.9, "guest's moment, μB": 0.0, "relaxation volume, Å³": 6.6, "atoms around the guest (x y z from it, Å)": "Ir -0.94 -1.80 1.65; Ir -0.87 0.35 -2.46; Ir -1.01 2.00 1.41; Ir 1.87 -1.70 0.88; Ir 1.92 0.28 -1.89; Si -1.96 1.78 -0.84; Ir 1.83 1.96 0.80; Si 0.00 -2.99 -0.16; Si -2.60 0.10 2.14; Si 0.09 3.42 -0.15"}, "path": {"about": "Energies here are r²SCAN's with the quicker settings, over form A, which is the lowest with the final ones. These hops can be repeated without end, and each round advances the guest by 1.63 Å along [0 1 0] on average.", "forms": {"A": {"energy, eV": 0.0, "form": "The guest is on a site of Si, 0.22 Å from its centre. Empty site: Si (2.5 Å from the guest)."}, "B": {"energy, eV": 0.34, "form": "The guest is on a site of Si, 0.19 Å from its centre. Empty site: Si (5.0 Å from the guest)."}}, "hops": [{"from": "A", "to": "B", "in which": "an atom of Si moves 3.75 Å", "top, eV": 1.47}, {"from": "B", "to": "A", "in which": "an atom of Si moves 3.75 Å", "top, eV": 1.47}, {"from": "A", "to": "A", "in which": "the guest moves 2.35 Å", "top, eV": 0.69}]}, "notes_on_the_results": {"doubts": ["A host atom's hop limits the path, and atoms can take wrong sites well under its top. Cycles with two host atoms on wrong sites weren't tried, so the barrier is an upper bound."]}, "run_times": ["r²SCAN relaxation of the perfect supercell, in our DFT code (96 atoms): 40 s on 16 vCPUs (AMD EPYC).", "r²SCAN single points at the full cutoff, on the fine mesh with a search for lower electronic states, and on the coarse mesh, in our DFT code, 10 runs (95 to 96 atoms): 31 to 48 s each on one H100.", "single points in PBEsol, RPBE, optB86b-vdW, in our DFT code, 4 runs (95 to 96 atoms): 10 to 45 s each on one H100.", "relaxations of a reference crystal or molecule in each functional, in our DFT code, 8 runs (1 to 8 atoms): 8 to 105 s each on 8 vCPUs (AMD EPYC, AMD EPYC 9755, Intel Xeon 6975P-C).", "a search for forms and paths with the learned potential PET-OMat-S 1.0, which only proposes structures (95 atoms): 697 s on 8 vCPUs (AMD EPYC).", "a stretch of the search for the lowest path, which is many r²SCAN relaxations and elastic bands, in our DFT code (95 atoms): 175 s on one H100.", "a search for single sites' forms with the learned potential PET-OMat-S 1.0, which only proposes structures, 2 runs (95 to 96 atoms): 53 to 325 s each on 4 vCPUs (AMD EPYC).", "r²SCAN relaxations of one site, in our DFT code, 2 runs (95 to 96 atoms): 45 to 155 s each on 8 vCPUs (AMD EPYC, AMD EPYC 9755)."]}